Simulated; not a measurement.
{"formula": "Au2Bi", "space_group": "I4/mmm", "property": "Mössbauer parameters", "of": {"nucleus": "197Au"}, "method": {"name": "r²SCAN", "program": "dft", "known_error": "Those of linear gold(I) were 11 to 38% too small, and those of square-planar gold(III) up to 1.9 mm/s off, most of all where the measured one is near zero."}, "notes": ["Spin–orbit coupling is left out, which can move the gradients at and beside Au and Bi. In our tests it moved some heavy elements' by next to nothing, and Bi's in Bi₂Se₃ by over half."], "caution": "The crystal's structure or ground state is in some doubt; see the notes after the results.", "values": {"sites": {"Au": {"isomer_shift_mm_per_s": null, "quadrupole_splitting_mm_per_s": 0.38, "Vzz_1e21_V_per_m2": 3.63, "asymmetry": 0, "Vzz_axis": "along c (towards a neighbouring Bi)"}}}, "structure": {"cell": {"a": 3.607, "c": 9.982}, "sites": [["Au", "4e", 0, 0, 0.3162], ["Bi", "2a", 0, 0, 0]], "relaxed_in": "r²SCAN", "starting_structure": "a calculated one from the Alexandria database"}, "ground_state": {"method": "r²SCAN", "program": "dft", "energy_above_hull_meV_per_atom": 123, "magnetic_order": "none"}, "notes_on_the_results": {"notes": ["The parameters are for atoms at rest. Velocities are for the γ ray of 77.3 keV. The splitting has the sign of eQVzz, for the ground level's tabulated quadrupole moment Q of +547 mb (Stone, IAEA, INDC(NDS)-0833, 2021).", "At Au the isomer shift comes out as +1.09 mm/s.", "By Löwdin's projections in the DFT code, Au's d orbitals hold 9.74 electrons, and dxy + dx²−y² − (dxz + dyz)/2 − dz² is 0.00, with z along the axis of Vzz. These counts move charge from anions to cations, so they compare only between sites with like neighbours, and to about 0.03 electron. A positive imbalance makes Vzz more positive, but uneven p orbitals, which aren't counted, often outweigh it.", "The isomer shift is against a source in Pt, from the density at the nucleus by a straight line that is fitted to the measured shifts of 12 sites. It misses those by nearly a fifth of their range, so the shift isn't given as a value.", "The remaining notes are on the crystal's structure and ground state.", "Another structure of this formula, a measured one (COD 9013900) in space group Fd-3m, lies 96 meV per atom below the crystal."]}, "run_times": {"this_property": ["r²SCAN single point with electric field gradients (3 atoms, 16,384 k-points): 67 s on 4 vCPUs (Intel Xeon).", "r²SCAN single point with electric field gradients on a coarser k-mesh as a check (3 atoms, 6,561 k-points): 67 s on 4 vCPUs (Intel Xeon).", "r²SCAN single point (3 atoms, 3,888 k-points): 31 s on 4 vCPUs (Intel Xeon).", "Together these used 11 vCPU-minutes."]}}